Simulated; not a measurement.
{"formula": "BiCoIrO6", "space_group": "P4_2nm", "property": "electronic permittivity and Born charges", "method": {"name": "HSE06 perturbation theory, with the ions held, on the structure from r²SCAN+U (U = 2.3 eV on Co), in its magnetic order", "program": "dft", "known_error": "In our tests of HSE06 on 15 magnetic insulators, beside four in which it gave no value or didn't finish, the electronic permittivity was typically 6% from the measured one, and no crystal's mean error was much over 10%, except in two compounds of Eu, whose values were 20 and 51% too high, but no tested crystal had a moment on a 4d or 5d metal."}, "notes": ["The indices and the reflectance, at normal incidence, hold well below the gap and above the vibrations, and the polarisability is by Clausius and Mossotti's relation. A single permittivity is a mean over directions, and the single index and the reflectance follow from the mean electronic permittivity. The principal indices are listed lowest first, and the birefringence is their spread.", "Tensors have x along a and y in the plane of a and b, and a Born tensor is that of the atom at its site's listed position, with a row for each direction of the field. An element's sites are numbered in the structure's order.", "The structure's stability wasn't tested in HSE06.", "The values leave out spin–orbit coupling.", "The remaining notes are on the crystal's structure and ground state.", "The magnetic orders were compared without spin–orbit coupling, which is strong on Ir, and can change which is lowest.", "r²SCAN+U can choose the wrong magnetic order, or give one to a crystal that really has none."], "caution": "Some of these results are doubtful; see the notes after them.", "structure": {"cell": {"a": 4.684, "c": 9.66}, "sites": [["Bi", "2a", 0, 0, 0], ["Co", "2a", 0, 0, 0.3309], ["Ir", "2a", 0, 0, 0.6679], ["O", "4c", 0.1796, 0.1796, 0.5051], ["O", "4c", 0.1938, 0.1938, 0.8187], ["O", "4c", 0.2091, 0.2091, 0.1714]], "relaxed_in": "r²SCAN+U (U = 2.3 eV on Co)", "starting_structure": "a calculated one from the Alexandria database"}, "values": {"electronic_permittivity": 10.1, "refractive_index": 3.18, "principal_refractive_indices": [2.974, 2.974, 3.545], "birefringence": 0.571, "reflectance_below_the_gap": 0.271, "electronic_polarisability_Å3_per_formula_unit": 19.0, "electronic_permittivity_tensor": [[8.84, 0, 0], [0, 8.84, 0], [0, 0, 12.6]], "born_charges_e": [{"site": "Bi", "mean": 5.74, "tensor": [[5.75, -0.21, 0], [-0.21, 5.75, 0], [0, 0, 5.72]]}, {"site": "Co", "mean": 2.22, "tensor": [[2.48, -0.44, 0], [-0.44, 2.48, 0], [0, 0, 1.69]]}, {"site": "Ir", "mean": 6.12, "tensor": [[6.52, -2.35, 0], [-2.35, 6.52, 0], [0, 0, 5.33]]}, {"site": "O1", "mean": -2.45, "tensor": [[-2.15, -0.67, 0.79], [-0.67, -2.15, 0.79], [1.7, 1.7, -3.06]]}, {"site": "O2", "mean": -1.75, "tensor": [[-1.81, -0.46, -0.87], [-0.46, -1.81, -0.87], [-0.71, -0.71, -1.64]]}, {"site": "O3", "mean": -2.83, "tensor": [[-3.41, -2.09, -0.35], [-2.09, -3.41, -0.35], [-0.31, -0.31, -1.67]]}]}, "ground_state": {"method": "r²SCAN+U", "program": "dft", "energy_above_hull_meV_per_atom": 23, "magnetic_order": "antiferromagnetic"}, "notes_on_the_results": {"notes": ["Those differ slightly, which adds to the error of any difference between the runs, and can by itself fail a check.", "The field's first k-mesh was too coarse, so HSE06's response is from a finer one.", "Where the gap without exact exchange is narrow or closed, as it is here, HSE06's electronic permittivity can be far off. In our test on PbS, as HSE06 relaxed it, it was 24% too low.", "The remaining notes are on the crystal's structure and ground state.", "The ground state's band edges weren't searched for again with spin–orbit coupling, so its gap with that may be too wide.", "The crystal has moments on Ir, which has no U, and in our tests on such compounds so narrow a gap in r²SCAN+U was typically a seventh of HSE06's."]}, "run_times": {"this_property": ["HSE06 single point (36 atoms, 32 k-points, spin-polarised): 38 min on 16 vCPUs (AMD EPYC).", "HSE06 DFPT permittivity and Born charges with their ground state (36 atoms, 32 k-points, spin-polarised): 78 min on 32 vCPUs (AMD EPYC).", "PBEsol+U single point, 6 runs (36 atoms, 32 k-points, spin-polarised): 22 to 48 s each on 4 vCPUs (AMD EPYC), summing to 3.4 min.", "PBEsol+U single point (36 atoms, 100 k-points, spin-polarised): 21 s on 16 vCPUs (AMD EPYC).", "PBEsol+U search for the lowest filling of the orbitals (36 atoms, 9 k-points, spin-polarised, light settings): 2.2 min on 4 vCPUs (AMD EPYC).", "PBEsol+U single point with band energies, 2 runs (36 atoms, 100 k-points, spin-polarised): 27 s (bands at 11 k-points) and 41 s (bands at 35 k-points) on 16 vCPUs (AMD EPYC).", "HSE06 DFPT permittivity and Born charges with their ground state (36 atoms, 72 k-points, further k-points of its own for the field's response, spin-polarised): 44 min on 32 vCPUs (AMD EPYC).", "Together these used 76 vCPU-hours."]}}